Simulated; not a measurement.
{"material": "amorphous C₇₂Si₂₁H₇ at 1.979 g/cm³", "family": "covalent amorphous films", "design": {"base": "C", "second": "H", "second_percent": 7, "third": "Si", "third_percent": 21, "fourth": null, "fourth_percent": 0, "packing": 70}, "nominal_atomic_percent": {"C": 72.0, "H": 7.0, "Si": 21.0}, "method": "One cell of this glass, which learned potentials quenched from the melt and DFT then relaxed. One cell's values scatter about the glass's. Springs hindered gas molecules from forming while it was hot, and where there is Si they also hinder any O from bonding to C or H. The density is an input. So fast a quench leaves far more dangling bonds than a real film has, and the composition may really crystallise or unmix. VASP then calculated the cells in r²SCAN+rVV10 at one k-point, without spin. A cell counts as relaxed if no force is over 0.15 eV/Å. A learned potential proposes how the ions follow a strain or a field, and directions in which it slides are pinned. That can leave one cell's modulus a fifth too high. The moduli are Voigt's averages, an upper bound. Neighbours are counted within 0.4 Å of the sum of their covalent radii but not across four-membered rings, and their means are over the atoms other than hydrogen. The mean bond length averages each kind of bond's median, and leaves out bonds to hydrogen. The formation energy is from the elements' crystals and molecules, whose runs had their own cutoff and k-meshes, with no correction. The electrons' responses are plain r²SCAN's. The spectrum is of independent electrons on a finer mesh, with the empty bands raised by HSE06's shift. The index is at 633 nm, from ε∞ in a finite field, with that spectrum's dispersion. A defect's absorption can pull a cell's index below √ε∞.", "check_against_measurements": {"summary": "Against measurements on deposited films, at their measured densities, this method's mean error, and its root-mean-square error in a change, were: Young's modulus 15% high and 31% (9 cases, and 4 with no value); index 31% high and 76% (10 cases, and 7 with no value); dielectric constant κ 4% low and 23% (13 cases, and 1 with no value). Over amorphous materials of all sorts, they were 1% high and 2% for 50 bond lengths, and 1% high and 13% for 53 coordination numbers. The index did no better than predicting no change. No formation energy or thermal conductivity was compared.", "properties": {"Young's modulus": {"bar": "missed, with an error in a change of 31%, against a bar of 22% and 143% for predicting no change", "least_change_taken_as_resolved": "37%"}, "dielectric constant κ": {"bar": "missed, with an error in a change of 23%, against a bar of 15% and 40% for predicting no change", "least_change_taken_as_resolved": "27%"}, "mean bond length": {"bar": "missed, with an error in a change of 2.7% among films, against a bar of 2% and 22% for predicting no change", "least_change_taken_as_resolved": "4%"}, "mean coordination number": {"bar": "missed, with an error in a change of 13% (15% among films), against a bar of 10% and 69% for predicting no change", "least_change_taken_as_resolved": "17%"}}, "failed": {"refractive index": "an error in a change of 76%, against a bar of 3.5% and 18% for predicting no change"}}, "atoms_in_the_cell": {"C": 74, "H": 6, "Si": 22}, "density_g_per_cm3": 1.979, "youngs_modulus_gpa": 147.595, "mean_coordination": 3.25, "mean_bond_length_angstrom": 1.687, "formation_energy_ev_per_atom": 0.448, "pressure_gpa": -2.819, "bulk_modulus_gpa": 101.17, "shear_modulus_gpa": 58.716, "hse06_gap_between_levels_at_gamma_ev": 0.333, "failures": ["It gave no response to a field. Its gap in r²SCAN is under 0.25 eV, which is too narrow for a finite field."], "structure_from_the_learned_potential": {"cubic_cell_side_angstrom": 10.827, "positions_angstrom": {"C": [[1.534, 5.513, 3.426], [5.273, 6.092, 5.521], [7.618, 5.391, 5.687], [6.216, 1.324, 0.565], [3.454, 9.613, 8.483], [7.109, 8.512, 10.5], [1.835, 0.568, 5.058], [5.165, 9.585, 1.628], [4.278, 3.02, 3.413], [0.152, 2.122, 0.014], [9.968, 4.815, 6.019], [0.943, 3.303, 0.513], [9.302, 7.126, 5.816], [3.534, 0.229, 8.097], [4.592, 3.408, 4.732], [6.252, 5.082, 5.511], [6.407, 3.748, 9.024], [0.059, 3.894, 6.597], [8.311, 3.275, 4.808], [0.422, 0.95, 3.085], [2.237, 4.434, 3.284], [5.101, 1.965, 1.219], [10.268, 6.203, 6.133], [7.481, 1.249, 1.131], [4.185, 8.968, 2.324], [9.289, 2.361, 4.322], [2.942, 3.393, 2.877], [2.59, 10.663, 4.151], [5.887, 0.635, 10.107], [5.935, 3.818, 4.94], [9.675, 8.526, 5.501], [10.811, 2.518, 6.387], [6.979, 3.142, 4.3], [0.826, 4.499, 10.245], [0.804, 3.887, 8.853], [0.946, 4.514, 7.64], [0.744, 6.693, 6.578], [10.315, 8.673, 4.123], [10.253, 1.32, 0.838], [8.322, 6.308, 10.685], [9.037, 1.853, 3.002], [1.091, 8.115, 6.608], [7.495, 2.808, 8.824], [0.9, 6.6, 3.625], [8.651, 4.427, 5.558], [9.088, 4.257, 9.904], [2.925, 6.315, 7.669], [5.559, 7.442, 5.743], [6.677, 4.927, 9.736], [0.066, 9.031, 6.355], [7.981, 5.066, 10.166], [0.585, 1.151, 4.47], [0.417, 7.871, 3.462], [10.217, 5.017, 10.384], [9.762, 6.299, 0.011], [3.145, 8.08, 1.682], [3.989, 9.138, 9.669], [4.656, 6.411, 10.184], [7.742, 1.869, 2.395], [5.313, 2.477, 2.576], [7.939, 6.742, 5.804], [3.903, 1.999, 0.479], [10.447, 2.003, 5.071], [5.993, 6.192, 10.18], [7.135, 7.135, 10.584], [6.653, 2.421, 3.113], [10.188, 1.375, 2.314], [0.495, 1.487, 7.396], [1.87, 5.567, 10.24], [4.483, 8.513, 5.784], [1.557, 5.816, 7.275], [1.717, 6.906, 10.367], [8.86, 3.063, 9.17], [6.949, 7.735, 5.871]], "H": [[10.138, 9.64, 3.667], [0.437, 3.692, 1.405], [5.886, 10.154, 2.216], [3.634, 5.904, 6.936], [4.278, 5.794, 5.208], [3.164, 7.094, 2.168]], "Si": [[3.871, 2.873, 6.365], [7.87, 9.325, 5.971], [4.6, 3.445, 8.518], [2.418, 2.428, 1.348], [5.694, 10.177, 5.482], [10.644, 2.328, 8.979], [1.892, 0.138, 2.409], [3.404, 7.712, 10.663], [5.08, 0.9, 7.014], [8.468, 10.231, 8.065], [1.313, 8.7, 1.904], [2.303, 1.166, 6.839], [10.47, 10.675, 7.099], [3.471, 5.342, 9.254], [2.968, 8.232, 7.165], [8.814, 0.457, 0.16], [6.913, 1.06, 8.56], [8.86, 9.163, 10.191], [4.215, 1.371, 9.574], [4.004, 9.489, 4.154], [5.545, 9.65, 10.595], [0.064, 7.74, 0.065]]}}, "structure_relaxed_by_dft": {"cubic_cell_side_angstrom": 10.827, "positions_angstrom": {"C": [[1.589, 5.551, 3.509], [5.246, 6.097, 5.51], [7.595, 5.383, 5.718], [6.232, 1.315, 0.557], [3.46, 9.597, 8.462], [7.106, 8.531, 10.429], [1.851, 0.561, 5.071], [5.178, 9.572, 1.617], [4.271, 2.993, 3.399], [0.145, 2.12, 0.035], [9.937, 4.815, 6.07], [0.947, 3.295, 0.538], [9.286, 7.127, 5.84], [3.565, 0.236, 8.077], [4.584, 3.395, 4.728], [6.226, 5.083, 5.523], [6.407, 3.76, 8.981], [0.053, 3.891, 6.631], [8.297, 3.256, 4.84], [0.446, 0.961, 3.103], [2.286, 4.47, 3.353], [5.109, 1.942, 1.214], [10.245, 6.204, 6.183], [7.485, 1.251, 1.135], [4.19, 8.946, 2.31], [9.283, 2.351, 4.352], [2.956, 3.394, 2.891], [2.602, 10.666, 4.145], [5.916, 0.638, 10.088], [5.922, 3.827, 4.929], [9.666, 8.523, 5.51], [10.82, 2.52, 6.423], [6.971, 3.134, 4.304], [0.832, 4.496, 10.277], [0.817, 3.875, 8.884], [0.939, 4.508, 7.669], [0.733, 6.687, 6.607], [10.269, 8.686, 4.113], [10.262, 1.308, 0.865], [8.328, 6.322, 10.644], [9.04, 1.834, 3.031], [1.097, 8.101, 6.595], [7.5, 2.809, 8.784], [0.97, 6.667, 3.669], [8.63, 4.418, 5.607], [9.09, 4.245, 9.908], [2.929, 6.295, 7.673], [5.547, 7.444, 5.765], [6.683, 4.934, 9.697], [0.065, 9.03, 6.335], [7.984, 5.065, 10.141], [0.604, 1.158, 4.498], [0.418, 7.902, 3.481], [10.221, 5.005, 10.389], [9.76, 6.295, 10.822], [3.136, 8.084, 1.658], [3.99, 9.145, 9.657], [4.655, 6.398, 10.208], [7.742, 1.847, 2.416], [5.313, 2.443, 2.574], [7.923, 6.735, 5.828], [3.907, 1.966, 0.469], [10.459, 2.005, 5.104], [5.997, 6.193, 10.147], [7.142, 7.144, 10.524], [6.653, 2.391, 3.124], [10.199, 1.388, 2.348], [0.497, 1.476, 7.416], [1.862, 5.577, 10.249], [4.475, 8.531, 5.796], [1.545, 5.804, 7.301], [1.701, 6.93, 10.331], [8.856, 3.048, 9.165], [6.93, 7.726, 5.915]], "H": [[10.075, 9.656, 3.662], [0.45, 3.683, 1.444], [5.896, 10.133, 2.221], [3.617, 5.867, 6.924], [4.258, 5.832, 5.142], [3.148, 7.076, 2.109]], "Si": [[3.877, 2.863, 6.375], [7.83, 9.335, 5.982], [4.601, 3.451, 8.511], [2.445, 2.449, 1.358], [5.692, 10.2, 5.422], [10.639, 2.323, 9.0], [1.908, 0.149, 2.395], [3.402, 7.708, 10.637], [5.088, 0.906, 6.973], [8.48, 10.277, 8.011], [1.312, 8.712, 1.912], [2.322, 1.155, 6.866], [10.435, 10.719, 6.883], [3.474, 5.346, 9.261], [2.961, 8.217, 7.169], [8.824, 0.449, 0.2], [6.897, 1.076, 8.507], [8.855, 9.186, 10.117], [4.227, 1.372, 9.556], [4.009, 9.452, 4.143], [5.551, 9.661, 10.577], [0.065, 7.74, 0.085]]}}, "run_times": ["melt and quenches on learned NEPs in LAMMPS, and an anneal on PET-MAD-S 1.6, 6 runs (102 to 106 atoms): 3,799 to 5,670 s each on 4 vCPUs (AMD EPYC).", "r²SCAN+rVV10 relaxation in VASP, 6 runs (102 to 106 atoms): 407 to 1,480 s each on 16 vCPUs (AMD EPYC, Intel Xeon).", "r²SCAN response to a field in VASP, 2 runs (106 atoms): 1,440 to 3,222 s each on 16 vCPUs (AMD EPYC, Intel Xeon).", "a step, with no result, 2 runs: 7,847 to 11,331 s each on 16 vCPUs (AMD EPYC).", "r²SCAN+rVV10 force constants in VASP, 2 runs (106 atoms): 597 to 1,168 s each on 16 vCPUs (AMD EPYC).", "r²SCAN+rVV10 elastic constants in VASP, 6 runs (102 to 106 atoms): 700 to 1,260 s each on 16 vCPUs (AMD EPYC, Intel Xeon).", "HSE06 levels in VASP, 4 runs (102 to 106 atoms): 98 to 134 s each on 16 vCPUs (AMD EPYC, Intel Xeon).", "r²SCAN optical spectrum in VASP, 4 runs (102 to 106 atoms): 359 to 584 s each on 16 vCPUs (AMD EPYC, Intel Xeon).", "r²SCAN response to a field in VASP, with no result, 2 runs: 80 to 101 s each on 16 vCPUs (AMD EPYC)."]}